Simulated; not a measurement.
{"formula": "Co4MnS8", "space_group": "C2/m", "property": "electric field gradients and quadrupole couplings", "method": {"name": "r²SCAN", "program": "dft", "known_error": "In our tests on 74 crystals, none a known magnet or with a U, 83 quadrupole couplings lay typically 10% from the measured ones, but small ones can be far off, and in four salts with nearly degenerate d orbitals Fe's Mössbauer splittings were mostly 1.6 to 3 times too large."}, "notes": ["The gradients are for atoms at rest. Vzz is the tensor's principal value of largest size. A coupling is the size of eQVzz/h, for the isotope's tabulated quadrupole moment Q (Stone, IAEA, INDC(NDS)-0833, 2021). A site's number counts its element's sites in the structure's order.", "The gradients are those of the magnetic state, whose order, uneven filling of the orbitals or slight distortion can give a site a gradient or an asymmetry that the structure's symmetry forbids. Where it makes a site's atoms differ, the largest is given. An NQR line leaves out the hyperfine field of that order, which would split it.", "The remaining notes are on the crystal's structure and ground state.", "Without a U, r²SCAN can turn an insulating sulfide or selenide with moments into a metal, as r²SCAN did GaV₄S₈ in our tests, though most such metals had no gap in HSE06 either.", "r²SCAN can give a metal moments that are too large, or that the real one lacks, and can choose the wrong order."], "caution": "Some of these results are doubtful; see the notes after them.", "values": {"sites": {"Co1": {"Vzz_1e21_V_per_m2": 2.46, "asymmetry": 0.69, "Vzz_axis": "along a", "isotope": "59Co", "quadrupole_coupling_size_MHz": 25.0, "highest_NQR_line_MHz": 5.08}, "Co2": {"Vzz_1e21_V_per_m2": -2.17, "asymmetry": 0.67, "Vzz_axis": "at 18° to its shortest bond (to S)", "isotope": "59Co", "quadrupole_coupling_size_MHz": 22.0, "highest_NQR_line_MHz": 4.5}, "Mn": {"Vzz_1e21_V_per_m2": -1.87, "asymmetry": 0.31, "isotope": "55Mn", "quadrupole_coupling_size_MHz": 14.9, "highest_NQR_line_MHz": 4.4}, "S1": {"Vzz_1e21_V_per_m2": 4.33, "asymmetry": 0.07, "isotope": "33S", "quadrupole_coupling_size_MHz": 7.27, "highest_NQR_line_MHz": 3.64}, "S2": {"Vzz_1e21_V_per_m2": -3.24, "asymmetry": 0.34, "isotope": "33S", "quadrupole_coupling_size_MHz": 5.44, "highest_NQR_line_MHz": 2.77}, "S3": {"Vzz_1e21_V_per_m2": 3.14, "asymmetry": 0.36, "isotope": "33S", "quadrupole_coupling_size_MHz": 5.26, "highest_NQR_line_MHz": 2.69}}}, "structure": {"cell": {"a": 10.463, "b": 6.701, "c": 7.741, "beta": 131.69}, "sites": [["Co", "4g", 0, 0.2632, 0], ["Co", "4i", 0.2646, 0, 0.5073], ["Mn", "2c", 0, 0, 0.5], ["S", "4i", 0.0222, 0, 0.8284], ["S", "4i", 0.4674, 0, 0.1654], ["S", "8j", 0.2228, 0.2457, 0.6696]], "relaxed_in": "r²SCAN", "starting_structure": "a calculated one from the Alexandria database"}, "ground_state": {"method": "r²SCAN", "program": "dft", "energy_above_hull_meV_per_atom": 57, "magnetic_order": "ferromagnetic"}, "notes_on_the_results": {"notes": ["By Löwdin's projections, Co1's d orbitals hold 7.75 electrons, and dxy + dx²−y² − (dxz + dyz)/2 − dz² is +0.04, with z along the axis of Vzz; Co2's d orbitals hold 7.77 electrons, and dxy + dx²−y² − (dxz + dyz)/2 − dz² is −0.01, with z along the axis of Vzz. These counts move charge from anions to cations, so they compare only between sites with like neighbours, and to about 0.03 electron. A positive imbalance makes Vzz more positive, but uneven p orbitals, which aren't counted, often outweigh it.", "At Mn, S1, S2 and S3, a coarser mesh of k-points may change the gradient by up to a quarter, or by 0.04 × 10²¹ V/m² where it is small."]}, "run_times": {"this_property": ["r²SCAN single point with electric field gradients, 2 runs (13 atoms, spin-polarised): 44 s (448 k-points) and 89 s (900 k-points) on 16 vCPUs (AMD EPYC).", "r²SCAN single point (13 atoms, 448 k-points, spin-polarised): 75 s on 16 vCPUs (AMD EPYC).", "Together these used 55 vCPU-minutes."]}}